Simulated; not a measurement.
{"material": "Zn0.67Mg0.33O with Zr on 4.17% of the cation sites and compensating vacancies on 4.17% of the cation sites, stress-free", "series": ["Zn0.67Mg0.33O with 2 X on cation sites and 2 cation vacancies, in a cell of 48 formula units, stress-free: the element X changes", "Zn0.67Mg0.33O with n Zr on cation sites and n cation vacancies, in a cell of 48 formula units, stress-free: the number n changes"], "method": "Plane-wave PAW DFT in our DFT code, with static nuclei, in a neutral periodic cell of 48 formula units, Zn28Mg16Zr2O48. Structures were searched with the learned potential PET-MAD, which also proposed the steps, and relaxed on r²SCAN+rVV10's forces at the k-point (¼, ¼, ¼). Values in r²SCAN, PBEsol and LDA are each relaxed again in that functional, on its own lattice, and HSE06's are single points on the r²SCAN+rVV10 structures. Energies, gaps and charges are taken on four k-points that include Γ, after a search for lower electronic states, which also tries spin in the main method, and in the others if the gap is narrow. A gap is between the last filled and the first empty level there, a defect's included. The smooth cutoff is centred at 570 eV, or 510 eV in HSE06. The cell's size and c/a are free, and it keeps its hexagonal shape. The cations are in one fixed quasi-random arrangement. Coordinations are Hoppe's effective ones, with their weighted bond lengths. The dopants' and vacancies' sites aren't searched again in the reversed state, so it can differ in energy. Uniform reversal is a climbing elastic band on which the columns of atoms along c are held in step. The atoms are otherwise free. A barrier is its top over the starting state. That top wasn't tested for a second unstable direction, so a lower way may lie beside it. The polarisation is half the charge that a reversal moves along c, by Berry phases. Those phases, and the images' and the reversed state's energies, are at (¼, ¼, ¼). The steepest slope is the field along c at which the band's own path would run downhill throughout. Nothing is relaxed in a field, so it only estimates the intrinsic coercive field. Real films switch by nuclei and moving walls, at lower fields. The free path holds no atoms, and its barrier depends on the cell's size. It was searched with PET-MAD, on which its way between the saddles rests. The other methods have only the saddle that is highest in the main one.", "known_errors": ["The checks against measurements give mean differences, for r²SCAN+rVV10 unless another method is named. Our marks were set beforehand. A value's is in brackets, and changes between compositions or stresses have to be within 50% of their size, with 80% going the right way.", "The polarisation, against the remanent one of AlScN, AlBN, AlYN, AlGdN, GaScN and ZnMgO films: 7% off on 15 values (mark 10%); the changes are 37% off; 6 of 6 go the right way. This met our marks.", "The steepest slope of a uniform reversal's energy against its polarisation, in stress-free cells, against alloy films' coercive fields: 4.0 times as large on 9 values (mark 50%). This missed our marks. In clamped AlScN it's 6 times. Films switch by nuclei and moving walls.", "That slope's relative changes, against those of coercive fields: the changes are 39% off; 12 of 14 go the right way. This met our marks.", "Barriers have no measured values. Other dopants weren't checked, nor the effects of vacancies.", "VASP's r²SCAN+rVV10 differs by 1% on 6 barriers (of 228 meV per formula unit on average).", "In undoped crystals, on 24 barriers (of 409 meV per formula unit on average), the differences from the RPA are 3% for r²SCAN+rVV10, 4% for r²SCAN, 8% for PBEsol, 4% for LDA and 2% for HSE06.", "The free path is searched twice, the second time harder, and the lower sound one is kept. ", "Our DFT code warns that the Berry phases' mesh is coarse, but 2×2×4 k-points changed 7 polarisations by 0.2% at most.", "Another quasi-random arrangement of the dopants changed 12 uniform barriers by 4% on average, and 19 meV per formula unit at most."], "starting_state": {"r²SCAN+rVV10": {"a_A": 3.292, "c_A": 4.992, "c_over_a": 1.516, "mean_u": 0.4096, "least_and_most_buckling_of_a_column_A": [-0.07, 0.53], "volume_per_cation_site_A3": 23.42, "by_element": {"Zn": {"coordination": 4.0, "bond_A": 1.97, "bader_charge_e": 1.28}, "Mg": {"coordination": 4.0, "bond_A": 1.972, "bader_charge_e": 1.74}, "Zr": {"coordination": 4.6, "bond_A": 2.037, "bader_charge_e": 2.57}, "O": {"coordination": 3.8, "bond_A": 1.974, "bader_charge_e": -1.43}}}, "gap_eV": {"r²SCAN+rVV10": 2.11, "HSE06": 3.31}}, "uniform_reversal": {"by the layered hexagonal structure": {"motion": "Each buckled layer flattens, and buckles the other way.", "barrier_meV_per_formula_unit": {"r²SCAN+rVV10": 17.8, "r²SCAN": 23.6, "PBEsol": 24.1, "LDA": 22.0, "HSE06": 29.0}, "polarisation_uC_per_cm2": {"r²SCAN+rVV10": 65.5, "r²SCAN": 66.1, "PBEsol": 66.5, "LDA": 67.8}, "steepest_slope_as_a_field_there_and_back_MV_per_cm": {"r²SCAN+rVV10": [4.7, 5.6], "r²SCAN": [6.3, 7.0], "PBEsol": [6.1, 6.7], "LDA": [5.8, 6.3]}, "reversed_state's_energy_meV_per_formula_unit": {"r²SCAN+rVV10": -0.8, "r²SCAN": -2.7, "PBEsol": -2.0, "LDA": -0.2}, "r²SCAN+rVV10": {"anions'_mean_travel_against_the_cations_A": 0.962, "effective_charge_of_an_anion_over_that_travel_e": -1.99, "images": {"charge_switched_uC_per_cm2": [0.0, 5.5, 12.5, 22.4, 35.5, 50.6, 73.3, 91.9, 104.2, 113.8, 120.9, 126.4, 130.9], "energy_meV_per_formula_unit": [0.0, 1.8, 6.6, 12.4, 15.3, 13.2, 13.8, 17.8, 15.8, 10.9, 5.5, 1.1, -0.8], "largest_force_left_eV_per_A": 0.03}}, "top": {"r²SCAN+rVV10": {"a_A": 3.403, "c_A": 4.553, "c_over_a": 1.338, "mean_u": 0.5379, "least_and_most_buckling_of_a_column_A": [-0.23, 0.1], "volume_per_cation_site_A3": 22.82, "by_element": {"Zn": {"coordination": 4.1, "bond_A": 1.995, "bader_charge_e": 1.29}, "Mg": {"coordination": 4.3, "bond_A": 2.003, "bader_charge_e": 1.74}, "Zr": {"coordination": 4.5, "bond_A": 2.011, "bader_charge_e": 2.56}, "O": {"coordination": 4.0, "bond_A": 1.999, "bader_charge_e": -1.44}}}, "gap_eV": {"r²SCAN+rVV10": 2.24, "HSE06": 3.48}}}}, "lowest_free_path_found": {"search": "PET-MAD relaxed 10 paths, towards 1 reversed state. The one that was kept, by its r²SCAN+rVV10 top, began as the route by the layered hexagonal structure, taken as a moving front. It has 3 high summits in PET-MAD, of which r²SCAN+rVV10 refined 1.", "barrier_meV_per_formula_unit": {"r²SCAN+rVV10": 14.9, "r²SCAN": 19.6, "PBEsol": 20.0, "LDA": 18.0, "HSE06": 25.4}, "r²SCAN+rVV10": {"barrier_eV_per_cell": 0.72, "barrier_over_the_lowest_uniform_one": 0.84, "columns_at_the_top": {"under a fifth of the way": 2, "on their way": 21, "over four fifths of the way": 1}}, "top": {"r²SCAN+rVV10": {"a_A": 3.395, "c_A": 4.583, "c_over_a": 1.35, "mean_u": 0.5408, "least_and_most_buckling_of_a_column_A": [-0.28, 0.11], "volume_per_cation_site_A3": 22.87, "by_element": {"Zn": {"coordination": 4.0, "bond_A": 1.988, "bader_charge_e": 1.29}, "Mg": {"coordination": 4.3, "bond_A": 2.002, "bader_charge_e": 1.74}, "Zr": {"coordination": 4.5, "bond_A": 2.016, "bader_charge_e": 2.57}, "O": {"coordination": 4.0, "bond_A": 1.996, "bader_charge_e": -1.44}}}, "gap_eV": {"r²SCAN+rVV10": 2.28, "HSE06": 3.52}}}, "changes": {"from": "ZnO with Mg on 33.3% of the cation sites, stress-free", "the barrier to uniform reversal by the layered hexagonal structure, in meV per formula unit": {"r²SCAN+rVV10": -33.4, "r²SCAN": -36.2, "PBEsol": -35.2, "LDA": -34.4, "HSE06": -41.0, "methods_agree_on_the_sign": "yes"}, "the barrier on the lowest free path found, in meV per formula unit": {"r²SCAN+rVV10": -36.2, "r²SCAN": -40.2, "PBEsol": -39.3, "LDA": -38.3, "HSE06": -44.6, "methods_agree_on_the_sign": "yes", "note": "The two paths differ in kind, as only one has its rows in step at its top."}, "the polarisation that reverses by the layered hexagonal structure, in μC/cm²": {"r²SCAN+rVV10": -17.0, "r²SCAN": -16.1, "PBEsol": -16.1, "LDA": -17.1, "methods_agree_on_the_sign": "yes"}}, "r²SCAN+rVV10_structure_at_the_top_by_the_layered_hexagonal_structure": {"cell_A": [[10.208, 0.0, 0.0], [0.0, 11.787, 0.0], [0.0, 0.0, 9.106]], "fractional_positions": {"Zn": "0.9997 0.9969 0.9659; 0.1685 0.2562 0.9643; 0.0042 0.1622 0.2095; 0.0012 0.9980 0.4660; 0.1709 0.2435 0.4651; 0.0064 0.1657 0.7194; 0.1655 0.4176 0.6844; 0.1688 0.9171 0.2182; 0.1678 0.9230 0.7162; 0.3319 0.1662 0.2060; 0.4941 0.4218 0.2037; 0.4972 0.2538 0.4581; 0.3264 0.4985 0.9572; 0.5030 0.7501 0.9657; 0.4971 0.9156 0.2120; 0.4921 0.7520 0.4647; 0.5015 0.9173 0.7181; 0.8330 0.2450 0.9727; 0.6656 0.1663 0.2153; 0.6642 0.9982 0.4572; 0.8347 0.2401 0.4541; 0.6605 0.1645 0.7116; 0.6656 0.5078 0.9766; 0.8337 0.9158 0.2143; 0.6590 0.4982 0.4502; 0.8351 0.7511 0.4973; 0.6594 0.6708 0.7029; 0.8299 0.9227 0.7134", "Mg": "0.1685 0.4138 0.2431; 0.0090 0.5013 0.9721; 0.1600 0.7516 0.9524; 0.1623 0.7507 0.5185; 0.3317 0.9988 0.9624; 0.5030 0.2509 0.9713; 0.3347 0.0015 0.4693; 0.3372 0.1708 0.7229; 0.4995 0.4169 0.7256; 0.3354 0.6669 0.2077; 0.3386 0.5023 0.4724; 0.3351 0.6672 0.7248; 0.6684 0.9983 0.9724; 0.8332 0.4127 0.2107; 0.8374 0.7478 0.9380; 0.6626 0.6707 0.2238", "Zr": "0.9990 0.6650 0.2425; 0.8390 0.4189 0.7069", "O": "0.9997 0.9980 0.2375; 0.1671 0.2437 0.2356; 0.0003 0.1652 0.4914; 0.1823 0.4072 0.4674; 0.9987 0.0010 0.7371; 0.1682 0.2529 0.7370; 0.0018 0.1663 0.9809; 0.1720 0.4163 0.0084; 0.9970 0.4967 0.2151; 0.1703 0.7489 0.2234; 0.0015 0.6813 0.4596; 0.1682 0.9180 0.4844; 0.0060 0.4830 0.7572; 0.1798 0.7609 0.7363; 0.9969 0.6691 0.0034; 0.1667 0.9178 0.9920; 0.3348 0.0024 0.2399; 0.4983 0.2542 0.2237; 0.3398 0.1662 0.4967; 0.5031 0.4154 0.5003; 0.3356 0.0035 0.7359; 0.5045 0.2522 0.7485; 0.3347 0.1663 0.9763; 0.4997 0.4207 0.9727; 0.3375 0.5047 0.2471; 0.4961 0.7517 0.2357; 0.3307 0.6686 0.4951; 0.5010 0.9172 0.4882; 0.3315 0.4995 0.7266; 0.4996 0.7511 0.7382; 0.3320 0.6656 0.9803; 0.4983 0.9169 0.9851; 0.6652 0.9992 0.2258; 0.8361 0.2472 0.2313; 0.6634 0.1655 0.4803; 0.8180 0.4067 0.4891; 0.6651 0.0032 0.7473; 0.8323 0.2486 0.7379; 0.6678 0.1659 0.9901; 0.8318 0.4157 0.9800; 0.6671 0.4987 0.2277; 0.8286 0.7514 0.2442; 0.6624 0.6643 0.4721; 0.8306 0.9211 0.4834; 0.6693 0.5055 0.7419; 0.8163 0.7579 0.7263; 0.6707 0.6712 0.9988; 0.8350 0.9127 0.9873"}}, "run_times": ["one route's r²SCAN+rVV10 relaxations and elastic bands in our DFT code, with starts and steps from PET-MAD (94 atoms): 977 s on 8 vCPUs (Intel Xeon 6975P-C).", "a search for paths with PET-MAD, and its r²SCAN+rVV10 saddles in our DFT code, 2 runs (94 atoms): 2,428 to 4,210 s each on 16 vCPUs (AMD EPYC 9755, Intel Xeon 6975P-C).", "r²SCAN+rVV10 single points in our DFT code, with a search for lower electronic states and Bader charges (94 atoms): 886 s on 8 vCPUs (AMD EPYC 9755).", "the phases, bands and saddle relaxed again in r²SCAN, in our DFT code, with steps from PET-MAD (94 atoms): 632 s on 8 vCPUs (AMD EPYC 9755).", "r²SCAN single points in our DFT code, with a search for lower electronic states (94 atoms): 449 s on 8 vCPUs (AMD EPYC 9755).", "the phases, bands and saddle relaxed again in PBEsol, in our DFT code, with steps from PET-MAD (94 atoms): 565 s on 8 vCPUs (AMD EPYC 9755).", "PBEsol single points in our DFT code, with a search for lower electronic states (94 atoms): 119 s on 8 vCPUs (AMD EPYC 9755).", "the phases, bands and saddle relaxed again in LDA, in our DFT code, with steps from PET-MAD (94 atoms): 587 s on 8 vCPUs (AMD EPYC 9755).", "LDA single points in our DFT code, with a search for lower electronic states (94 atoms): 142 s on 8 vCPUs (AMD EPYC 9755).", "HSE06 single points in our DFT code, with a search for lower electronic states (94 atoms): 41 s on one H100.", "r²SCAN+rVV10 single points in our DFT code, with a search for lower electronic states and Berry phases (94 atoms): 760 s on 8 vCPUs (AMD EPYC 9755).", "r²SCAN single points in our DFT code, with a search for lower electronic states and Berry phases (94 atoms): 645 s on 8 vCPUs (AMD EPYC 9755).", "PBEsol single points in our DFT code, with a search for lower electronic states and Berry phases (94 atoms): 192 s on 8 vCPUs (AMD EPYC 9755).", "LDA single points in our DFT code, with a search for lower electronic states and Berry phases (94 atoms): 118 s on 8 vCPUs (AMD EPYC 9755)."]}